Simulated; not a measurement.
{"material": "amorphous SiO₂/largely crystalline HfO₂ with an oxide layer of 75% Sr and 25% Sn", "family": "dipole layers between amorphous silica and largely crystalline hafnia", "design": {"dopant": "Sr", "codopant": "Sn", "share": 25}, "added_cations_1e14_per_cm2": {"Sn": 1.81, "Sr": 5.44}, "method": "Learned potentials made this structure. NEP89 quenched the two films, and PET-MAD relaxed them, and then, with every mass set to 25 u, melted the middle of the stack at 5000 K, held it at 3200 K for 4.5 ps, cooled it to 1400 K in 9 ps and then to 100 K, and relaxed it. r²SCAN at 500 eV (PAW, Γ point, dipole correction) then relaxed it for up to 12 steps, towards 0.12 eV/Å. Atoms tagged 0 stayed where the potentials put them, and those tagged 2 moved as one body. The undoped stacks' and crystalline oxides' values were calculated beforehand in the DFT code, with the same PAW files. A threshold shift is the vacuum step of a blank, which is the same stack with a layer of HfO₂, less this stack's.", "check_against_measurements": "This method missed its check: for six elements, differences between mean shifts were 0.32 V off, where 0.25 was allowed and predicting no change gives 0.44. That supports a large change's direction, and not its size. The other quantities are unchecked. No measured shift was compared for Sn. Measured with Sr alone, in other stacks: the most negative of five caps of unknown dose (Kirsch et al., Applied Physics Letters, 2008), whose shifts were 0.25 to 0.6 V in size (Sivasubramani et al., VLSI Symposium 2007).", "limits": "There is no silicon channel, gate metal or fixed charge, and the layer was put at the interface by hand. The potentials have no explicit long-range electrostatics. PET-MAD's energies favour large dipoles more than r²SCAN's do, so it probably exaggerates differences between layers. The slab's free faces can set its gap. The melt's height is fixed by an assumed volume for each oxide, which the added thickness mostly repeats.", "note": "This is one small glass. Its step scatters from glass to glass by 0.6 to 1.2 V, depending on the layer, so only the mean of many is a prediction. A state's shares are as the DFT code divides it among the atoms, and another division would give other shares.", "zero_of_the_shifts": "The blank only adds HfO₂ to HfO₂, which should shift nothing, yet its vacuum step lies 0.26 ± 0.05 V from that of the stack with no layer, for an unknown cause. So the zero of these shifts is unsure by about that much, and those from the blank were mostly more negative than the measured ones.", "threshold_shift_of_all_cells_V": {"mean": -0.89, "standard_error": 0.088, "cells": 121, "mean_from_the_stack_with_no_layer": -0.623}, "r2SCAN": {"vacuum_step_hafnia_less_silica_eV": -1.02, "slab_gap_eV": 2.864, "highest_filled_state_shares": {"O": 0.94, "Si": 0.05, "Hf": 0.0, "Sr": 0.01, "Sn": 0.0}, "lowest_empty_state_shares": {"O": 0.56, "Si": 0.03, "Hf": 0.1, "Sr": 0.05, "Sn": 0.26}, "threshold_shift_V": -0.568, "largest_force_left_eV_per_angstrom": 0.088, "dopants": {"Sn": {"effective_coordination_number": 4.89, "oxygen_bond_angstrom": 2.042, "share_of_its_oxygens_on_Si": 0.27, "share_of_its_oxygens_on_Hf": 0.73}, "Sr": {"effective_coordination_number": 4.89, "oxygen_bond_angstrom": 2.542, "share_of_its_oxygens_on_Si": 0.48, "share_of_its_oxygens_on_Hf": 0.52}}, "Si_O_Si_bridges": 43, "oxygens_on_one_Si": 10, "O_O_bonds": 0}, "structure_from_the_learned_potentials": {"cell_angstrom": [10.5, 10.5, 29.0], "elements": "O Si O O Si O O O O O O O Si Si O O Si Si O O Si O O O O O O Si Si O Si Si O Si Si Si O Si O O O Si Si O O O O O Si Si O O Si Si O O O O O O Si O O O O Si O O O O Si O O O O Hf O O Hf O O O O O O O Hf O O O O O O Hf O O O O Hf O O O Hf Hf O O Hf Hf O O O O O O O O Hf O Hf O Hf Hf O Hf O Hf O Hf O Hf Hf O Hf O O Hf O Hf Hf O O Hf O Hf O O O Sr Sn Sr O O Sr O O Sn Sr O Sr O O Sr", "tags": "111010100010011100000100100111111011000101011111000100100001010010110010122222112211112221212122112212111122211111121222122221212111212122211211111111111111111111", "positions_angstrom": [[4.348, 3.633, 10.562], [1.002, 7.463, 11.396], [0.001, 1.857, 10.789], [10.174, 3.996, 5.224], [4.355, 1.978, 10.583], [6.128, 1.006, 5.701], [3.307, 1.913, 9.313], [4.032, 7.667, 8.325], [0.287, 7.834, 7.539], [8.171, 8.088, 7.889], [3.978, 1.15, 11.917], [9.475, 1.37, 5.615], [5.433, 10.312, 6.596], [3.17, 3.568, 9.365], [9.548, 8.847, 9.896], [8.814, 0.151, 11.758], [9.619, 8.668, 8.289], [2.504, 10.096, 6.857], [2.319, 4.42, 5.602], [2.261, 8.677, 6.055], [0.765, 8.012, 5.995], [6.994, 6.855, 9.968], [1.303, 0.606, 6.484], [10.314, 9.224, 5.384], [7.963, 8.238, 12.159], [5.412, 8.695, 6.278], [7.575, 3.194, 5.525], [2.051, 6.967, 14.115], [4.142, 9.991, 12.13], [2.122, 7.116, 12.515], [6.694, 8.457, 13.215], [8.859, 1.568, 10.825], [9.855, 4.125, 9.896], [4.936, 7.294, 7.021], [5.097, 6.642, 14.994], [0.432, 3.46, 10.923], [6.409, 2.52, 7.828], [6.594, 1.3, 8.889], [6.242, 6.45, 7.468], [1.804, 3.891, 10.164], [8.523, 5.543, 8.447], [9.178, 9.078, 11.429], [10.264, 0.127, 6.268], [8.141, 1.228, 9.412], [0.286, 3.812, 12.493], [3.103, 9.755, 13.308], [7.478, 8.903, 14.57], [5.698, 9.649, 12.679], [9.132, 2.937, 5.932], [0.816, 5.0, 5.856], [6.099, 10.469, 8.079], [1.893, 7.877, 10.082], [6.217, 2.586, 6.203], [9.75, 4.507, 8.321], [0.134, 8.811, 12.166], [9.269, 3.171, 7.536], [0.504, 5.069, 7.454], [4.152, 6.164, 6.144], [0.719, 6.55, 5.291], [3.98, 9.282, 10.657], [3.755, 4.588, 6.375], [3.537, 7.18, 14.774], [2.544, 9.824, 8.449], [3.454, 4.271, 7.939], [1.117, 8.177, 14.771], [7.463, 6.754, 8.461], [5.166, 5.082, 15.33], [5.804, 1.402, 10.265], [3.888, 0.28, 6.455], [4.923, 3.544, 5.876], [3.158, 8.624, 9.376], [9.679, 10.195, 7.731], [9.289, 6.31, 14.101], [2.87, 2.428, 21.756], [0.144, 2.42, 21.951], [4.274, 7.669, 22.246], [2.902, 0.671, 23.707], [8.154, 0.672, 23.708], [10.157, 4.523, 14.34], [9.426, 10.245, 15.143], [0.138, 5.916, 21.955], [8.148, 4.171, 23.722], [1.732, 0.891, 19.191], [6.507, 6.81, 19.301], [7.402, 1.44, 17.571], [4.333, 2.284, 17.965], [9.521, 4.167, 22.247], [2.898, 4.168, 23.717], [0.463, 0.665, 23.766], [6.789, 0.726, 19.886], [2.862, 5.914, 21.759], [5.85, 0.141, 16.155], [8.111, 5.914, 21.761], [7.844, 5.463, 19.637], [8.121, 2.43, 21.761], [0.145, 9.415, 21.948], [6.774, 9.215, 18.205], [1.492, 7.783, 19.872], [1.612, 2.419, 23.339], [8.151, 7.667, 23.712], [9.316, 9.973, 18.022], [5.71, 7.674, 23.776], [5.129, 7.635, 18.257], [10.445, 4.234, 18.049], [1.842, 3.885, 18.789], [9.438, 4.075, 20.081], [4.274, 4.171, 22.246], [6.863, 2.422, 23.343], [5.391, 9.419, 21.955], [1.361, 9.233, 17.825], [9.358, 0.631, 20.216], [8.493, 3.463, 14.647], [8.732, 5.323, 17.849], [3.906, 4.286, 20.183], [9.172, 7.769, 19.906], [0.46, 7.668, 23.771], [2.616, 5.967, 19.576], [5.714, 0.671, 23.769], [9.526, 7.665, 22.244], [5.707, 4.171, 23.775], [8.116, 9.618, 19.715], [4.28, 0.672, 22.243], [2.899, 7.667, 23.714], [6.858, 5.92, 23.347], [5.395, 2.423, 21.954], [8.214, 2.225, 19.492], [5.387, 5.922, 21.96], [2.659, 9.477, 19.592], [2.868, 9.418, 21.758], [10.483, 7.828, 18.319], [5.506, 0.676, 18.255], [9.124, 7.907, 16.708], [1.611, 9.415, 23.339], [3.736, 6.182, 17.954], [8.12, 9.418, 21.759], [3.127, 2.493, 19.587], [0.457, 4.166, 23.773], [9.531, 0.667, 22.241], [6.861, 9.419, 23.341], [4.097, 0.647, 20.106], [9.843, 2.274, 18.119], [1.607, 5.915, 23.343], [3.997, 7.706, 20.064], [7.72, 9.925, 16.514], [5.914, 7.078, 13.589], [1.583, 0.904, 15.969], [5.551, 7.571, 16.247], [0.935, 0.323, 13.683], [9.567, 8.139, 14.82], [7.01, 3.95, 16.58], [0.923, 6.087, 18.138], [0.374, 3.961, 16.146], [3.422, 9.623, 15.768], [10.345, 6.449, 11.15], [8.091, 2.648, 11.703], [0.495, 0.652, 17.591], [7.544, 1.495, 13.671], [6.921, 3.782, 19.209], [2.917, 4.429, 16.363], [1.573, 5.506, 14.54], [4.127, 9.499, 18.121], [8.163, 5.487, 11.402]]}, "structure_after_r2SCAN": {"cell_angstrom": [10.5, 10.5, 29.0], "elements": "O Si O O Si O O O O O O O Si Si O O Si Si O O Si O O O O O O Si Si O Si Si O Si Si Si O Si O O O Si Si O O O O O Si Si O O Si Si O O O O O O Si O O O O Si O O O O Si O O O O Hf O O Hf O O O O O O O Hf O O O O O O Hf O O O O Hf O O O Hf Hf O O Hf Hf O O O O O O O O Hf O Hf O Hf Hf O Hf O Hf O Hf O Hf Hf O Hf O O Hf O Hf Hf O O Hf O Hf O O O Sr Sn Sr O O Sr O O Sn Sr O Sr O O Sr", "tags": "111010100010011100000100100111111011000101011111000100100001010010110010122222112211112221212122112212111122211111121222122221212111212122211211111111111111111111", "positions_angstrom": [[4.333, 3.613, 10.59], [1.096, 7.346, 11.322], [0.06, 1.753, 10.556], [10.174, 3.996, 5.224], [4.408, 1.964, 10.595], [6.128, 1.006, 5.701], [3.428, 1.869, 9.274], [4.032, 7.667, 8.325], [0.287, 7.834, 7.539], [8.171, 8.088, 7.889], [4.043, 1.093, 11.904], [9.475, 1.37, 5.615], [5.433, 10.312, 6.596], [3.227, 3.518, 9.332], [9.735, 8.83, 9.875], [8.959, 0.123, 11.698], [9.619, 8.668, 8.289], [2.504, 10.096, 6.857], [2.319, 4.42, 5.602], [2.261, 8.677, 6.055], [0.765, 8.012, 5.995], [6.973, 6.817, 9.956], [1.303, 0.606, 6.484], [10.314, 9.224, 5.384], [8.046, 8.2, 11.898], [5.412, 8.695, 6.278], [7.575, 3.194, 5.525], [2.377, 6.726, 13.937], [4.233, 9.912, 12.041], [2.275, 6.959, 12.347], [6.865, 8.36, 13.025], [8.929, 1.506, 10.724], [9.872, 4.086, 9.881], [4.936, 7.294, 7.021], [5.439, 6.372, 14.645], [0.49, 3.331, 10.787], [6.409, 2.52, 7.828], [6.594, 1.3, 8.889], [6.242, 6.45, 7.468], [1.816, 3.811, 10.013], [8.523, 5.543, 8.447], [9.304, 9.058, 11.378], [10.264, 0.127, 6.268], [8.149, 1.155, 9.353], [0.524, 3.506, 12.39], [3.116, 9.636, 13.121], [7.771, 8.759, 14.304], [5.765, 9.524, 12.62], [9.132, 2.937, 5.932], [0.816, 5.0, 5.856], [6.099, 10.469, 8.079], [1.924, 7.908, 10.048], [6.217, 2.586, 6.203], [9.75, 4.507, 8.321], [0.19, 8.661, 12.216], [9.269, 3.171, 7.536], [0.504, 5.069, 7.454], [4.152, 6.164, 6.144], [0.719, 6.55, 5.291], [4.092, 9.284, 10.549], [3.755, 4.588, 6.375], [3.905, 6.98, 14.474], [2.544, 9.824, 8.449], [3.454, 4.271, 7.939], [1.488, 7.863, 14.721], [7.463, 6.754, 8.461], [5.48, 4.792, 14.873], [5.881, 1.444, 10.302], [3.888, 0.28, 6.455], [4.923, 3.544, 5.876], [3.184, 8.63, 9.345], [9.679, 10.195, 7.731], [9.636, 6.178, 13.84], [3.421, 2.23, 21.353], [0.695, 2.222, 21.547], [4.825, 7.471, 21.843], [3.453, 0.473, 23.304], [8.705, 0.474, 23.304], [10.454, 4.374, 14.159], [9.792, 10.115, 14.763], [0.689, 5.718, 21.552], [8.699, 3.973, 23.318], [2.236, 0.699, 18.842], [7.013, 6.611, 18.884], [7.825, 1.303, 17.174], [4.804, 2.119, 17.551], [10.072, 3.969, 21.843], [3.449, 3.97, 23.313], [1.014, 0.467, 23.362], [7.297, 0.526, 19.484], [3.412, 5.716, 21.356], [6.254, -0.014, 15.785], [8.662, 5.716, 21.357], [8.412, 5.356, 19.274], [8.672, 2.232, 21.357], [0.696, 9.217, 21.544], [7.209, 9.037, 17.829], [2.002, 7.552, 19.445], [2.163, 2.221, 22.935], [8.702, 7.469, 23.308], [9.735, 9.845, 17.637], [6.26, 7.476, 23.373], [5.618, 7.445, 17.865], [10.932, 4.052, 17.73], [2.338, 3.684, 18.437], [9.981, 3.921, 19.702], [4.825, 3.973, 21.842], [7.414, 2.224, 22.94], [5.941, 9.221, 21.551], [1.787, 9.07, 17.47], [9.864, 0.43, 19.821], [8.765, 3.384, 14.478], [9.303, 5.251, 17.487], [4.444, 4.078, 19.779], [9.685, 7.546, 19.479], [1.01, 7.47, 23.368], [3.145, 5.745, 19.168], [6.265, 0.473, 23.365], [10.077, 7.467, 21.84], [6.258, 3.973, 23.371], [8.608, 9.416, 19.318], [4.831, 0.474, 21.839], [3.45, 7.469, 23.31], [7.409, 5.722, 22.943], [5.946, 2.225, 21.55], [8.673, 2.035, 19.123], [5.938, 5.724, 21.556], [3.142, 9.257, 19.213], [3.419, 9.22, 21.354], [10.968, 7.569, 17.862], [5.955, 0.485, 17.85], [9.535, 7.796, 16.337], [2.162, 9.217, 22.935], [4.266, 5.937, 17.566], [8.671, 9.22, 21.355], [3.638, 2.297, 19.208], [1.008, 3.968, 23.369], [10.082, 0.469, 21.837], [7.412, 9.221, 22.937], [4.625, 0.454, 19.692], [10.297, 2.104, 17.799], [2.158, 5.717, 22.939], [4.514, 7.51, 19.667], [8.152, 9.779, 16.149], [6.22, 6.885, 13.259], [1.947, 0.811, 15.672], [6.04, 7.205, 15.891], [1.141, 0.568, 13.42], [9.977, 8.04, 14.438], [7.319, 3.912, 16.369], [1.48, 5.873, 17.679], [0.778, 3.663, 15.832], [3.595, 9.423, 15.483], [10.444, 6.346, 11.03], [8.218, 2.608, 11.616], [0.918, 0.489, 17.314], [7.637, 1.475, 13.601], [7.476, 3.661, 18.863], [3.337, 4.086, 16.004], [1.958, 5.232, 14.28], [4.565, 9.285, 17.716], [8.206, 5.476, 11.39]]}, "run_times": ["melt and quench of 2 cells with the learned potential PET-MAD, 64 runs (162 atoms): 2,131 to 4,715 s each on 4 vCPUs (AMD EPYC, Intel Xeon).", "r²SCAN relaxation, 127 runs (162 atoms): 116 to 2,075 s each on 16 vCPUs (AMD EPYC, Intel Xeon).", "HSE06 single point, 3 runs (162 atoms): 518 to 958 s each on 16 vCPUs (AMD EPYC)."]}